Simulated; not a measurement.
{"formula": "AlP", "space_group": "F-43m", "property": "relaxed structure and ground state", "method": {"name": "r²SCAN-L", "program": "VASP 6.6.1", "in_general": "The crystal is relaxed with density functional theory in VASP, a plane-wave PAW code, using r²SCAN-L, a meta-GGA functional that takes the density's Laplacian in place of the orbitals' kinetic energy, with spin. DFT starts from a learned potential's guess (PET-MAD or PET-OMat) where that lies near the starting structure, and from the starting structure too where the guess goes far. A few collinear magnetic orders are tried wherever a moment survives, and the relaxation keeps the starting symmetry unless such an order lowers it. All this is at 0 K, for perfectly ordered crystals, without zero-point energy, spin–orbit coupling, a Hubbard U or long-range dispersion forces. VASP gives the energies, forces and stresses, and our own optimiser moves the atoms and the cell, with the stress corrected for the finite cutoff. With moments it converges badly in VASP at these settings. In our tests on 16 small magnets a tenth of its runs failed, and only four crystals had a result after four or more hours on 16 CPUs. Four elements that it doesn't take here converged in it to energies that seem too low by over 0.1 eV per atom, and a compound could do the same.", "caveats": ["In our tests this functional took one or more elements, which it isn't run on, to energies that seem too low by over 0.1 eV per atom. A compound could do the same."]}, "values": {"volume_Å3_per_atom": 20.38, "density_g_per_cm3": 2.36, "formation_energy_eV_per_atom": -0.738, "band_gap_eV": 1.85, "least_direct_gap_eV": 3.59, "magnetic_order": "none"}, "structure": {"cell": {"a": 5.463}, "sites": [["Al", "4a", 0, 0, 0], ["P", "4c", 0.25, 0.25, 0.25]], "relaxed_in": "r²SCAN-L", "starting_structure": "a measured one from the Crystallography Open Database", "before_relaxation": {"space_group": "F-43m", "cell": {"a": 5.451}, "sites": [["Al", "4a", 0, 0, 0], ["P", "4c", 0.25, 0.25, 0.25]]}}, "measured": ["Measured at an unlisted temperature: a = 5.451 Å (Wyckoff, Crystal Structures, volume 1, 1963; COD 9008831). That cell is probably in the old kX units, and so may be 0.2% too short. The relaxed volume is 0.7% larger."], "notes_on_the_results": {"notes": ["Relaxed AlP: space group F-43m, 2 atoms in the primitive cell, 20.38 Å³ per atom, 2.36 g/cm³", "Neighbours: Al has 4 P at 2.37 Å [AlP₄ tetrahedron]. P has 4 Al at 2.37 Å. The shortest Al–Al distance is 3.86 Å.", "Formation energy: −0.738 eV per atom, from fcc Al (space group Fm-3m) and black P (space group Cmce; measured enthalpies usually start from red P or else from white P, which lies higher).", "Magnetism: no moments survive from a start with parallel spins.", "Band gap (r²SCAN-L): 1.85 eV, indirect, from Γ to X. The least direct gap is 3.59 eV, at Γ."]}, "run_times": {"this_calculation": ["The learned potential PET-MAD, first guess at the structure, which DFT may not use (2 atoms): 13 s on 4 vCPUs (AMD EPYC).", "VASP, r²SCAN-L single point, 2 runs (2 atoms): 31 s (5×5×5 k-mesh, spin-polarised, light settings) and 57 s (8×8×8 k-mesh) on 4 vCPUs (AMD EPYC).", "The learned potential PET-OMat, finite-difference Hessian to precondition DFT's relaxation (2 atoms): 9 s on 4 vCPUs (AMD EPYC).", "VASP, r²SCAN-L relaxation (2 atoms, 5×5×5 k-mesh, 3 steps): 88 s on 4 vCPUs (AMD EPYC).", "VASP, r²SCAN-L single point with band energies (2 atoms, 6×6×6 k-mesh, bands at 121 k-points): 67 s on 4 vCPUs (AMD EPYC).", "Together these used 18 vCPU-minutes."]}}